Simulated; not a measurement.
{"formula": "NaLiY2Te4", "space_group": "P2/m", "property": "orbital make-up of the electronic states", "method": {"name": "r²SCAN+rVV10, with Löwdin's projections of the states", "program": "our DFT code", "known_error": "In our tests on 61 crystals, our DFT code and VASP agreed within 0.05 eV on a centre and 1 point on a share nine times in ten, but another choice of orbitals often changes a share by 10 to 60% of itself, and typically moves a centre by 0.1 eV, or by 0.3 for an early metal's d and 0.7 for a metal's p."}, "notes": ["Our DFT code projects the states on free atoms' orbitals, made orthogonal by Löwdin's method, and our own script averages over energy, so counts and shares are approximate.", "A shell's centre is the mean energy of the middle 80% of its filled states, over all its element's atoms, and its marks are the means around their 10% and 90% points. Its count includes its share of the bonds, so a formally empty shell has one too.", "Energies are from the valence-band top, and states are counted down to −17 eV. A shell may have gaps between its marks, so its centre is a mean and needn't be a level. Weight in a distant band can pull a mark far out, and the centre too.", "The shares of the highest filled and the lowest empty state are means over any states that are degenerate with them. Those within 0.3 eV can differ, since a flatter band nearby can outweigh that state.", "The rest of the states lies in shells that aren't named, such as most elements' outer s, or in no orbital, as between the atoms. Most metals' empty p shells aren't projected on, so their neighbours' counts and shares take in part of that weight.", "The d shell of Y is wide enough to take in part of the neighbours' states, so its weight in the filled states can be too high.", "These states are calculated without spin–orbit coupling, which would split Te 5p.", "The remaining notes are on the crystal's structure and ground state.", "The gap in r²SCAN+rVV10 is typically 20 to 30% too narrow, by our tests.", "With spin–orbit coupling a gap in r²SCAN+rVV10 is usually too narrow, so it needn't be nearer the real one than the gap without."], "values": {"filled_shells": {"Y 4d": {"electrons_per_atom": 1.8, "centre_eV": null, "lower_mark_eV": null, "upper_mark_eV": -1.2}, "Te 5s": {"electrons_per_atom": 1.7, "centre_eV": -10.32, "lower_mark_eV": -10.7, "upper_mark_eV": -9.6}, "Te 5p": {"electrons_per_atom": 4.8, "centre_eV": -1.9, "lower_mark_eV": -3.2, "upper_mark_eV": -0.8}}, "shares_within_0.3_eV_of_the_valence_band_top_percent": {"Te 5p": 95, "Y 4d": 3, "the rest": 1}, "shares_within_0.3_eV_of_the_conduction_band_bottom_percent": {"Y 4d": 82, "Te 5p": 8, "the rest": 9}, "shares_of_the_highest_filled_state_percent": {"Te 5p": 99, "the rest": 1}, "shares_of_the_lowest_empty_state_percent": {"Y 4d": 84, "Te 5p": 7, "the rest": 9}}, "structure": {"cell": {"a": 7.563, "b": 4.369, "c": 7.652, "beta": 109.25}, "sites": [["Na", "1a", 0, 0, 0], ["Li", "1e", 0.5, 0.5, 0], ["Y", "1f", 0, 0.5, 0.5], ["Y", "1g", 0.5, 0, 0.5], ["Te", "2m", 0.2522, 0, 0.7463], ["Te", "2n", 0.2556, 0.5, 0.2566]], "relaxed_in": "r²SCAN+rVV10", "starting_structure": "a calculated one from the Alexandria database"}, "ground_state": {"method": "r²SCAN+rVV10", "program": "our DFT code", "energy_above_hull_meV_per_atom": 7, "magnetic_order": "none"}, "notes_on_the_results": {"notes": ["Part of Y 4d lies far down, among the s bands, which pull its lower mark down to −8.7 eV, and can pull its centre too, which comes out at −2.57 eV, so neither is given as a value."]}, "run_times": {"this_property": ["Our DFT code, r²SCAN+rVV10 single point with density of states (8 atoms, 96 k-points, 832-point k-mesh for the density of states): 43 s on 16 vCPUs (Intel Xeon)."]}}